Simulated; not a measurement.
{"formula": "Ra3SiO5", "space_group": "I4/mcm", "property": "relaxed structure and formation energy", "method": {"name": "r²SCAN", "program": "our DFT code", "known_error": "On oxides and halides in our tests, it missed measured formation enthalpies by 0.07 eV per atom and volumes by 1% on average."}, "notes": ["A learned potential took the relaxation's first steps, and DFT finished it. No distortion of lower symmetry was looked for, except any that an order of spins or orbitals brings, so the crystal may be unstable against one.", "The values with spin–orbit coupling rest on a further run, with no atom moved. All the others leave it out.", "The hull is built from a list of measured and predicted phases of these elements, in the same method. Most of those were relaxed by a learned potential and then loosely by DFT, which in a few left the potential's cell as it was.", "A label such as Ra1 counts that element's sites, in the structure's order.", "The formation energy is relative to bcc Ra, diamond Si and O₂ molecules.", "Nearly all the compounds of Ra from which the hull is built are copies of like elements' compounds, so a missing competing phase is likelier than usual.", "Radium has no stable isotope, so this crystal is radioactive.", "The gap in r²SCAN is typically 20 to 30% too narrow, by our tests.", "With spin–orbit coupling a gap in r²SCAN is usually too narrow, so it needn't be nearer the real one than the gap without."], "caution": "Some of these results are doubtful; see the notes after them.", "values": {"formation_energy_eV_per_atom": -3.024, "energy_above_hull_meV_per_atom": 0, "cohesive_energy_eV_per_atom": 5.61, "band_gap_eV": 3.85, "gap_is_direct": true, "least_direct_gap_eV": 3.85, "density_g_per_cm3": 8.01, "volume_Å3_per_atom": 18.1, "magnetic_order": "none", "formation_energy_with_spin_orbit_eV_per_atom": -3.023, "band_gap_with_spin_orbit_eV": 3.75, "least_direct_gap_with_spin_orbit_eV": 3.75, "dimensions_of_bonding": 3, "is_polar": false, "nearest_neighbours_Å": {"Si–O": 1.64, "Ra–O": 2.76}, "neighbours": {"Ra1": "10 O (2 at 2.87 and 8 at 3.14 Å)", "Ra2": "8 O (2 at 2.76, 2 at 2.79 and 4 at 3.02 Å)", "Si": "4 O at 1.64 Å [SiO₄ tetrahedron]", "O1": "6 Ra (4 at 2.76 and 2 at 2.87 Å)", "O2": "1 Si at 1.64 Å and 5 Ra (1 at 2.79, 2 at 3.02 and 2 at 3.14 Å)"}, "shortest_distances_of_other_pairs_Å": {"Ra–Si": 3.47, "Ra–Ra": 3.9}, "lowest_mixture_of_other_formulas": [{"formula": "Ra2SiO4", "space_group": "Pnma", "share_of_atoms": 0.778, "formation_energy_eV_per_atom": -3.162, "structure_is_by_analogy": true}, {"formula": "RaO", "space_group": "Fm-3m", "share_of_atoms": 0.222, "formation_energy_eV_per_atom": -2.527, "structure_is_by_analogy": true}], "energy_above_that_mixture_meV_per_atom": -3}, "structure": {"cell": {"a": 7.53, "c": 11.493}, "sites": [["Ra", "4a", 0, 0, 0.25], ["Ra", "8h", 0.1834, 0.6834, 0], ["Si", "4b", 0, 0.5, 0.25], ["O", "4c", 0, 0, 0], ["O", "16l", 0.1241, 0.6241, 0.3353]], "relaxed_in": "r²SCAN", "before_relaxation": {"source": "a guess, made by putting other elements into another crystal's structure, with its cell estimated from like compounds, by learned potentials and a fit to DFT's volumes", "space_group": "I4/mcm", "cell": {"a": 7.686, "c": 11.386}, "sites": [["Ra", "4a", 0, 0, 0.25], ["Ra", "8h", 0.1863, 0.6863, 0], ["Si", "4b", 0, 0.5, 0.25], ["O", "4c", 0, 0, 0], ["O", "16l", 0.1224, 0.6224, 0.3359]]}}, "notes_on_the_results": {"notes": ["Through its 10 O, Ra1 shares faces with 8 Ra, edges with 4 Ra and 4 Si, and corners with 10 Ra. Through its 8 O, Ra2 shares faces with 9 Ra, edges with 2 Si, and corners with 6 Ra and 2 Si. Through its 4 O, Si shares edges with 8 Ra, and corners with 4 Ra.", "Only estimates put some other structures of this formula higher, so one may still be lower. They rest on stored DFT results in VASP's r²SCAN, shifted by a fit to the scale of our DFT code's r²SCAN. Only the shift depends on structures that a learned potential relaxed.", "The relaxed crystal is itself among the listed phases, one built by analogy with a form of Ba₃SiO₅.", "No moments survive from a start with parallel spins.", "The band gap is direct, at Γ."]}, "run_times": {"relaxation_and_ground_state": ["The learned potential PET-MAD, first guess at the structure, which DFT may not use (18 atoms): 11 s on 4 vCPUs (AMD EPYC).", "Our DFT code, r²SCAN single point, 3 runs (18 atoms): from 18 s (3×3×3 k-mesh) to 62 s (3×3×3 k-mesh, spin-polarised) on 4 vCPUs (Intel Xeon), summing to 1.9 min.", "Our DFT code, r²SCAN relaxation (18 atoms, 3×3×3 k-mesh, 7 steps): 1.7 min on 4 vCPUs (Intel Xeon).", "Our DFT code, r²SCAN single point with band energies (18 atoms, 3×3×3 k-mesh, bands at 42 k-points): 14 s on 16 vCPUs (Intel Xeon).", "Our DFT code, r²SCAN single point with band energies, 3 runs (18 atoms, 3×3×3 k-mesh): from 16 s (bands at 4 k-points) to 22 s (bands at 8 k-points) on 4 vCPUs (Intel Xeon), summing to 56 s.", "Our DFT code, r²SCAN+SOC single point with band energies, 2 runs (18 atoms, 3×3×3 k-mesh): 65 s (bands at 7 k-points) and 6.2 min (with a search for the band edges over many further k-points) on 16 vCPUs (Intel Xeon).", "Together these used 2.3 vCPU-hours."]}}